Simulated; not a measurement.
{"formula": "Ba2Sb", "space_group": "Pnma", "property": "relaxed structure and formation energy", "method": {"name": "r²SCAN+rVV10", "program": "dft"}, "notes": ["A learned potential took the relaxation's first steps, and DFT finished it. No distortion of lower symmetry was looked for, except any that an order of spins or orbitals brings, so the crystal may be unstable against one.", "The values with spin–orbit coupling rest on a further run, with no atom moved and the spins started along c. All the others leave it out.", "The hull is built from a list of measured and predicted phases of these elements, in the same method. Most of those were relaxed by a learned potential and then loosely by DFT, which in a few left the potential's cell as it was.", "A label such as Ba1 counts that element's sites, in the structure's order.", "The formation energy is relative to bcc Ba and rhombohedral Sb."], "caution": "Some of these results are doubtful; see the notes after them.", "values": {"formation_energy_eV_per_atom": -1.096, "energy_above_hull_meV_per_atom": 26, "cohesive_energy_eV_per_atom": 3.51, "band_gap_eV": 0.0, "states_at_fermi_level_per_eV_per_atom": 0.08, "unenhanced_sommerfeld_coefficient_mJ_per_K2_per_mol_of_atoms": 0.19, "density_g_per_cm3": 5.28, "volume_Å3_per_atom": 41.54, "magnetic_order": "ferromagnetic", "kind_of_order_is_decided_in_this_method": false, "net_moment_μB_per_formula_unit": 0.98, "formation_energy_with_spin_orbit_eV_per_atom": -1.098, "band_gap_with_spin_orbit_eV": 0.0, "states_at_fermi_level_with_spin_orbit_per_eV_per_atom": 0.08, "dimensions_of_bonding": 3, "is_polar": false, "nearest_neighbours_Å": {"Ba–Sb": 3.56}, "neighbours": {"Ba1": "5 Sb (2 at 3.58, 1 at 3.73 and 2 at 3.88 Å) and 8 Ba at 3.88 to 4.45 Å", "Ba2": "4 Sb (1 at 3.56, 1 at 3.59 and 2 at 3.60 Å) and 8 Ba at 3.81 to 4.44 Å", "Sb": "9 Ba at 3.56 to 3.88 Å"}, "lowest_mixture_of_other_formulas": [{"formula": "Ba5Sb3", "space_group": "P6_3/mcm", "share_of_atoms": 0.889, "formation_energy_eV_per_atom": -1.262, "structure_is_from": "the Materials Project"}, {"formula": "Ba", "share_of_atoms": 0.111}], "energy_above_that_mixture_meV_per_atom": 26}, "measured": ["Measured on Ba2Sb (La2Sb type, I4/mmm): density 5.23 g/cm³ (X-ray diffraction)."], "structure": {"cell": {"a": 8.332, "b": 5.305, "c": 11.278}, "sites": [["Ba", "4c", 0.0603, 0.25, 0.1807], ["Ba", "4c", 0.1411, 0.25, 0.5616], ["Sb", "4c", 0.2196, 0.25, 0.8716]], "relaxed_in": "r²SCAN+rVV10", "before_relaxation": {"source": "a calculated one from the Alexandria database", "space_group": "Pnma", "cell": {"a": 8.568, "b": 5.36, "c": 11.325}, "sites": [["Ba", "4c", 0.0503, 0.25, 0.1796], ["Ba", "4c", 0.1398, 0.25, 0.563], ["Sb", "4c", 0.2264, 0.25, 0.8724]]}}, "notes_on_the_results": {"notes": ["The states at the Fermi level are averaged over about 0.1 eV. Its bands overlap so little that this average may be what gives it most of them, so they and the Sommerfeld coefficient are only rough.", "Another structure of this formula, one from the Materials Project in space group I4/mmm, lies 3 meV per atom below the crystal, which counts as a tie, and its volume is about 3% larger.", "The magnetic order is undecided, since the lowest states are too close to rank with confidence. DFT often gives a metal weak moments that the real one lacks, so this one's may not be real.", "It has no gap, as the valence and conduction bands overlap, by at least 0.20 eV.", "With spin–orbit coupling it has no gap, as the valence and conduction bands, of both spins together, overlap by at least 0.10 eV. Without it there is none, as they overlap by at least 0.12 eV. The two overlaps come from different k-points, so a change in them needn't all be the coupling's.", "Its bands, in r²SCAN+rVV10, touch or overlap only slightly, and that functional can close a real gap."], "on_the_method": {"known_error": "On compounds with a large volume per atom in our tests, it missed measured formation enthalpies by 0.06 eV per atom and volumes by 1.7% on average. Its competing phases and elements may have used any of our builds. Put on one zero, their energies agreed within 0.13 meV per atom in nine of ten, but about one magnetic run in fifty ended in another state."}}, "run_times": {"relaxation_and_ground_state": ["The learned potential PET-MAD, first guess at the structure, which DFT may not use (12 atoms): 19 s on 4 vCPUs (AMD EPYC).", "r²SCAN+rVV10 single point, 2 runs (12 atoms): 12 s (96 k-points, light settings) and 19 s (24 k-points, spin-polarised) on 4 vCPUs (AMD EPYC).", "r²SCAN+rVV10 single point, 11 runs (spin-polarised, light settings): from 7 s to 42 s (both of those: 12 atoms, 96 k-points) on 16 vCPUs, summing to 3.6 min.", "r²SCAN+rVV10 relaxation, 5 runs (spin-polarised): from 13 s (12 atoms, 90 k-points, 2 steps) to 56 s (24 atoms, 90 k-points, 5 steps) on 16 vCPUs, summing to 2.6 min.", "r²SCAN+rVV10 single point with band energies, 6 runs (12 atoms, 180 k-points, spin-polarised): from 15 s (bands at 11 k-points) to 61 s (bands at 108 k-points) on 16 vCPUs, summing to 2.4 min.", "r²SCAN+rVV10 single point with density of states (12 atoms, 54 k-points, 432-point k-mesh for the density of states, spin-polarised): 29 s on 16 vCPUs (Intel Xeon).", "r²SCAN+rVV10+SOC single point with density of states (12 atoms, 54 k-points, 432-point k-mesh for the density of states): 77 s on 16 vCPUs (AMD EPYC).", "r²SCAN+rVV10+SOC single point with band energies (12 atoms, 54 k-points, bands at 20 k-points): 50 s on 16 vCPUs (Intel Xeon).", "Together these used 3.0 vCPU-hours."]}}